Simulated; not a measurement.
{"conductor": "WC (WC type)", "space_group": "P-6m2 (187)", "shape": "a free-standing (0001) film with both faces ending in W", "atoms_in_the_bare_cut's_repeat": "W3C2", "cover_on_the_upper_face": "F", "nominal_thickness_nm_at_r²SCAN's_lattice": 0.71, "series": ["The (0001) films of WC (WC type) with both faces ending in W, with F on the upper face", "Covers on the 0.71 nm (0001) film of WC (WC type) with both faces ending in W"], "about": "The ballistic conductance counts the channels that are open along the current, with the atoms at rest. It's the most that this perfect periodic structure could pass, with ideal contacts, and isn't a resistivity: a real line conducts far less once it's longer than a mean free path, and roughness can scatter its surface's states most.", "method": "Plane-wave PAW DFT in VASP, in r²SCAN, PBEsol, RPBE and PBEsol+SOC, at 450 eV, with the datasets C, F and W_sv, about 13 Å of vacuum and no dipole correction. The structure is r²SCAN's, and in PBEsol and RPBE it's scaled evenly to that method's own bulk volume, without being relaxed again. PBEsol+SOC adds spin–orbit coupling to PBEsol's converged potential, without further self-consistency. The self-consistent run, which gives the work function, has a Gaussian smearing of 0.06 eV, and k-points that span 60 Å or more. In its fixed potential we took the bands and their slopes at 1688 k-points in r²SCAN, on a mesh that is 3 times as fine near the Fermi level. Our own script then continued each level linearly across its cell of that mesh, found the chemical potential at 300 K, and averaged the number of open channels over the electrons' energies. The bulk's values are calculated likewise, along the same direction. The nominal thickness is that of a layer that holds the conductor's atoms at the bulk's mean volume for an atom. The adsorption energy is over the bare film and half of a molecule of F2, at 0 K and with no zero-point energy, so a negative one binds. 1 fΩ m² is 10⁻¹⁵ Ω m², and one quantum is 77.5 µS.", "structure_found_by": "It's a flat cut through the crystal. It keeps r²SCAN's bulk lattice along its plane, in the shortest repeat. PBEsol relaxed all its atoms, both as cut and from a shaken start with no symmetry. The shaken one ended no lower, to within 4 meV, so r²SCAN then relaxed the other. Longer repeats and other packings weren't searched, so it needn't be the lowest form, and a real film might reconstruct or break up. One F atom in each 2 of those repeats was then set on the upper face at 6 places in turn, and the whole film was shaken and relaxed in PBEsol. Those ended up to 0.29 eV apart, and r²SCAN relaxed the lowest, in any symmetry that it nearly had and that cost it no energy. It did the same for the next that was over 0.02 eV higher, and this is the lower of the two. Other coverages, other orders and starts beneath the face weren't tried. The cover has one atom in every 2 repeats of the bare film, or 6.8 per nm². It's perfectly ordered, so it changes the bands but scatters nothing. Its atoms lie 2.9 Å apart, in rows that are 5.1 Å apart and run at 60° to [11-20] and 30° to [1-100]. r²SCAN's relaxation has 0.1 eV of smearing, and k-points that span 40 Å or more. With those it also tried a start with parallel moments and one with mixed signs. No moment of 0.1 μB stayed that lowers the cell by 3 meV, so the final runs start with no spin.", "tests": "Our sums gave free electrons' exact conductance within 1% in one, two and three dimensions, but they can miscount at a node or a small gap, usually upwards, unless the mesh there is very fine. Several metals' bulk conductances are within about 1% of those that a second code, our DFT code, gave by another method, and CoSi's and CuAl2's within 3%. A finer mesh moved most tested bulks' by at most about 1%. In seven films, of Cu, Ru, Mo, NiAl, MoP, CoSi and NbAs, a cutoff of 600 eV, 5 Å more vacuum, denser k-points or a finer mesh for the bands moved r²SCAN's conductance by at most 1.1%, its excess energy by 0.4% and its work function by 0.03 eV (0.7%). ", "lab_check": "The conductance hasn't been checked against measurements. The work functions missed our check, on 24 clean faces of ten elements, in films of 1.5 nm or more, against Derry, Kern and Worth's recommended values (as arXiv:1902.07811 quotes them). On average r²SCAN's were 0.28 eV (5.9%) off, PBEsol's 0.20 eV (4.2%) and RPBE's 0.41 eV (8.7%), mostly too low, where our mark was 5%. Their changes between faces were 38 to 43% off, against a mark of 35%, though about 89% had the right sign.", "results": {"r²SCAN": {"ballistic_conductance_along": {"[11-20]": {"in_quanta_of_2e2_over_h_per_nm_of_width": 4.82, "per_area_of_the_cross_section_per_fOhm_m2": 0.526, "the_bulk's_per_fOhm_m2": 0.264, "over_the_bulk's": 1.99, "over_the_bare_film's": 1.02, "quanta_with_the_chemical_potential_shifted_by_eV": {"-0.2": 4.32, "-0.1": 4.37, "+0.1": 4.6, "+0.2": 3.7}, "conductivity_over_the_bulk's_if_all_states_had_one_lifetime": 1.36}, "[1-100]": {"in_quanta_of_2e2_over_h_per_nm_of_width": 5.13, "per_area_of_the_cross_section_per_fOhm_m2": 0.56, "the_bulk's_per_fOhm_m2": 0.264, "over_the_bulk's": 2.12, "over_the_bare_film's": 1.09, "quanta_with_the_chemical_potential_shifted_by_eV": {"-0.2": 4.3, "-0.1": 4.45, "+0.1": 5.16, "+0.2": 4.19}, "conductivity_over_the_bulk's_if_all_states_had_one_lifetime": 1.47}}, "density_of_states_at_the_chemical_potential_per_eV_and_atom_of_the_conductor": 0.42, "the_bulk's_density_of_states": 0.135, "mean_of_the_two_faces'_work_functions_eV": 4.52, "adsorption_energy_eV_per_atom": -3.96}, "PBEsol": {"lengths_scaled_by": 0.9952, "ballistic_conductance_along": {"[11-20]": {"in_quanta_of_2e2_over_h_per_nm_of_width": 5.62, "per_area_of_the_cross_section_per_fOhm_m2": 0.617, "the_bulk's_per_fOhm_m2": 0.303, "over_the_bulk's": 2.03, "over_the_bare_film's": 0.976, "quanta_with_the_chemical_potential_shifted_by_eV": {"-0.2": 4.8, "-0.1": 5.05, "+0.1": 5.35, "+0.2": 4.63}, "conductivity_over_the_bulk's_if_all_states_had_one_lifetime": 1.47}, "[1-100]": {"in_quanta_of_2e2_over_h_per_nm_of_width": 5.99, "per_area_of_the_cross_section_per_fOhm_m2": 0.657, "the_bulk's_per_fOhm_m2": 0.303, "over_the_bulk's": 2.17, "over_the_bare_film's": 1.05, "quanta_with_the_chemical_potential_shifted_by_eV": {"-0.2": 4.78, "-0.1": 5.19, "+0.1": 5.8, "+0.2": 5.04}, "conductivity_over_the_bulk's_if_all_states_had_one_lifetime": 1.54}}, "density_of_states_at_the_chemical_potential_per_eV_and_atom_of_the_conductor": 0.48, "the_bulk's_density_of_states": 0.15, "mean_of_the_two_faces'_work_functions_eV": 4.51, "adsorption_energy_eV_per_atom": -3.78}, "RPBE": {"lengths_scaled_by": 1.0065, "ballistic_conductance_along": {"[11-20]": {"in_quanta_of_2e2_over_h_per_nm_of_width": 5.25, "per_area_of_the_cross_section_per_fOhm_m2": 0.57, "the_bulk's_per_fOhm_m2": 0.275, "over_the_bulk's": 2.07, "over_the_bare_film's": 1.01, "quanta_with_the_chemical_potential_shifted_by_eV": {"-0.2": 4.45, "-0.1": 4.65, "+0.1": 4.91, "+0.2": 4.1}, "conductivity_over_the_bulk's_if_all_states_had_one_lifetime": 1.44}, "[1-100]": {"in_quanta_of_2e2_over_h_per_nm_of_width": 5.63, "per_area_of_the_cross_section_per_fOhm_m2": 0.61, "the_bulk's_per_fOhm_m2": 0.275, "over_the_bulk's": 2.22, "over_the_bare_film's": 1.09, "quanta_with_the_chemical_potential_shifted_by_eV": {"-0.2": 4.42, "-0.1": 4.75, "+0.1": 5.43, "+0.2": 4.55}, "conductivity_over_the_bulk's_if_all_states_had_one_lifetime": 1.53}}, "density_of_states_at_the_chemical_potential_per_eV_and_atom_of_the_conductor": 0.511, "the_bulk's_density_of_states": 0.151, "mean_of_the_two_faces'_work_functions_eV": 4.35, "adsorption_energy_eV_per_atom": -3.37}, "PBEsol+SOC": {"lengths_scaled_by": 0.9952, "ballistic_conductance_along": {"[11-20]": {"in_quanta_of_2e2_over_h_per_nm_of_width": 5.01, "per_area_of_the_cross_section_per_fOhm_m2": 0.55, "the_bulk's_per_fOhm_m2": 0.298, "over_the_bulk's": 1.84, "over_the_bare_film's": 0.821, "quanta_with_the_chemical_potential_shifted_by_eV": {"-0.2": 5.09, "-0.1": 5.24, "+0.1": 4.9, "+0.2": 4.94}, "conductivity_over_the_bulk's_if_all_states_had_one_lifetime": 1.5}, "[1-100]": {"in_quanta_of_2e2_over_h_per_nm_of_width": 5.02, "per_area_of_the_cross_section_per_fOhm_m2": 0.55, "the_bulk's_per_fOhm_m2": 0.298, "over_the_bulk's": 1.85, "over_the_bare_film's": 0.817, "quanta_with_the_chemical_potential_shifted_by_eV": {"-0.2": 5.14, "-0.1": 5.24, "+0.1": 4.98, "+0.2": 4.87}, "conductivity_over_the_bulk's_if_all_states_had_one_lifetime": 1.44}}, "density_of_states_at_the_chemical_potential_per_eV_and_atom_of_the_conductor": 0.428, "the_bulk's_density_of_states": 0.156}}, "agreement_on_the_conductance_per_area": {"[11-20]": {"range_across_methods_as_percent_of_their_mean": 16, "it_is": "above the bulk's in every method"}, "[1-100]": {"range_across_methods_as_percent_of_their_mean": 18, "it_is": "above the bulk's in every method"}}, "inside_the_film": {"about": "In r²SCAN. The shares of the conductance along [11-20] weigh each state by its projections on the atoms' spheres, which favour d orbitals.", "layers": 5, "spacings_of_the_top_layers_in_the_bulk_and_here_A": [[1.42, 1.34], [1.42, 1.458], [1.42, 1.426]], "the_cover": {"atoms_per_nm2": 6.8, "height_over_the_conductor's_highest_atom_A": 1.41, "bonds_within_1.25_times_its_shortest_A": {"W": [2.22, 2.22, 2.22], "C": [2.74]}, "percent_of_the_conductance": 1.2}, "percent_of_the_conductance_by_layer_from_the_top": [["W2", 34.6], ["C2", 1.2], ["W2", 22.1], ["C2", 3.5], ["W2", 37.4]]}, "structure_in_r²SCAN": {"repeat_A": [[4.3746, 2.5256, 0.0], [-1.4582, 2.5256, 0.0]], "currents'_directions": {"[11-20]": [1.0, 0.0, 0.0], "[1-100]": [0.0, -1.0, 0.0]}, "atoms_A": [["W", -0.016, 0.002, 7.521], ["C", 1.442, 0.844, 8.886], ["W", -0.016, 0.002, 10.308], ["C", 1.44, 0.843, 11.772], ["W", -0.053, -0.019, 13.107], ["W", 1.442, 2.527, 7.524], ["C", 2.902, 3.37, 8.879], ["W", 1.444, 2.528, 10.309], ["C", 2.894, 3.366, 11.761], ["W", 1.483, 2.551, 13.106], ["F", 1.437, 0.841, 14.516]]}, "run_times": ["r²SCAN relaxation of a bulk crystal, in VASP, 4 runs (1 to 2 atoms): 13 to 41 s each on 16 vCPUs (AMD EPYC, Intel Xeon).", "r²SCAN bands of a bulk crystal, in VASP (2 atoms): 1,062 s on 16 vCPUs (AMD EPYC).", "PBEsol relaxation of a bulk crystal, in VASP, 4 runs (1 to 2 atoms): 5 to 50 s each on 16 vCPUs (AMD EPYC, Intel Xeon).", "PBEsol bands of a bulk crystal, in VASP (2 atoms): 257 s on 16 vCPUs (AMD EPYC).", "RPBE relaxation of a bulk crystal, in VASP, 4 runs (1 to 2 atoms): 10 to 38 s each on 16 vCPUs (AMD EPYC, Intel Xeon).", "RPBE bands of a bulk crystal, in VASP (2 atoms): 310 s on 16 vCPUs (AMD EPYC).", "PBEsol bands with spin–orbit coupling of a bulk crystal, in VASP (2 atoms): 1,563 s on 16 vCPUs (AMD EPYC).", "PBEsol relaxation of a film, in VASP, 10 runs (5 to 11 atoms): 48 to 1,207 s each on 16 vCPUs (AMD EPYC, Intel Xeon).", "r²SCAN relaxation of a film, in VASP, 3 runs (5 to 11 atoms): 105 to 336 s each on 16 vCPUs (AMD EPYC).", "r²SCAN single point of a film, in VASP, 7 runs (5 to 11 atoms): 122 to 652 s each on 16 vCPUs (AMD EPYC, Intel Xeon).", "r²SCAN bands of a film, in VASP, 2 runs (5 to 11 atoms): 1,529 to 6,093 s each on 16 vCPUs (AMD EPYC, Intel Xeon).", "r²SCAN single point of a bulk crystal, in VASP, 2 runs (1 to 2 atoms): 15 to 33 s each on 16 vCPUs (AMD EPYC, Intel Xeon).", "PBEsol bands of a film, in VASP, 2 runs (5 to 11 atoms): 1,092 to 4,339 s each on 16 vCPUs (AMD EPYC).", "PBEsol single point of a bulk crystal, in VASP, 2 runs (1 to 2 atoms): 16 to 19 s each on 16 vCPUs (AMD EPYC, Intel Xeon).", "RPBE bands of a film, in VASP, 2 runs (5 to 11 atoms): 766 to 3,405 s each on 16 vCPUs (AMD EPYC, Intel Xeon).", "RPBE single point of a bulk crystal, in VASP, 2 runs (1 to 2 atoms): 11 to 18 s each on 16 vCPUs (AMD EPYC, Intel Xeon).", "PBEsol bands with spin–orbit coupling of a film, in VASP, 2 runs (5 to 11 atoms): 4,420 to 14,049 s each on 16 vCPUs (AMD EPYC).", "r²SCAN relaxation of a molecule, in VASP, 2 runs (2 atoms): 22 to 31 s each on 16 vCPUs (AMD EPYC).", "r²SCAN single point of a molecule, in VASP (2 atoms): 42 s on 16 vCPUs (AMD EPYC).", "PBEsol single point of a film, in VASP (5 atoms): 49 s on 16 vCPUs (Intel Xeon).", "PBEsol relaxation of a molecule, in VASP, 2 runs (2 atoms): 6 to 47 s each on 16 vCPUs (AMD EPYC).", "PBEsol single point of a molecule, in VASP (2 atoms): 12 s on 16 vCPUs (AMD EPYC).", "RPBE single point of a film, in VASP (5 atoms): 80 s on 16 vCPUs (AMD EPYC).", "RPBE relaxation of a molecule, in VASP, 2 runs (2 atoms): 8 to 17 s each on 16 vCPUs (AMD EPYC).", "RPBE single point of a molecule, in VASP (2 atoms): 12 s on 16 vCPUs (AMD EPYC)."]}